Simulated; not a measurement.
{"material": "amorphous Ca₀.₉Al₀.₁O₁.₀₅ on GaN", "family": "amorphous insulators on GaN and silicon carbide", "design": {"channel": "GaN", "host": "Ca", "guest": "Al", "share": 0.1, "nitrogen": 0}, "what": "one cell of amorphous Ca₀.₉Al₀.₁O₁.₀₅", "formula": "Al6Ca49O58", "method": "Quenched from the melt with the learned potential PET-MAD, which also gave the vibrations, and relaxed with its cell in r²SCAN (our DFT code). The gap with vibrations is from one snapshot, so its difference from the gap at rest is noisy. A gap is at Γ. It passes over one filled level for every 20 anions, and up to as many empty ones that are spread over fewer than ten atoms. Our DFT code is version 0.2.0, and VASP is version 6.6.1, in our patched build r10. PET-MAD gives forces in two ways, as the gradient of its energy and by a quicker direct prediction, which needn't agree with it. This cell was quenched with the gradient, and the glasses in the method's own check against measurements with the direct forces. The optical permittivity is from r²SCAN in VASP.", "check_against_measurements": {"summary": "Barriers for holes were compared with 18 photoemission values from three groups, mostly of simple oxides on GaN. A change of insulator within one group's values was 0.63 eV off, against 1.03 eV for predicting no change, but among the metal oxides alone it was hardly better than predicting no change. Barriers for electrons failed the same check (1.6 eV off, no better than no change), and oxynitrides, the interface's own dipole and the other properties are unchecked.", "properties": {"barrier for holes": {"bar": "missed, with an error in a change of 0.63 eV, where 0.5 was allowed and predicting no change gives 1.03", "least_change_taken_as_resolved": "0.65 eV"}}, "failed": {"barrier for electrons": "an error in a change of 1.63 eV, against a bar of 0.50 and 1.60 for predicting no change"}}, "known_limit": "Against 12 measured cases on GaN and SiC, ten of this method's conduction edges were within about 0.8 eV, as often high as low. MgO's was about 3 eV too low, and that of an oxide of Al and Ti 1.5 eV too high. So a change in the barrier for electrons between insulators was no better than predicting none.", "caveats": ["By our own rule, a cell is partly crystallised if its cations' strongest Bragg peak is over half a perfect crystal's. Glassy ones have 0.15 to 0.4 of it, and some lie between.", "The hybrid's gaps of these glasses can miss those of real films by about 2 eV either way. Silica's is 9.9 eV against a measured 8.9 (Afanas'ev and Stesmans, 2000), and MgO's barriers on GaN are 2.3 eV for holes and 0.1 for electrons, against a measured 1.2 and 2.8 (Supardan and colleagues, 2019)."], "quench_ps": 13.8, "partly_crystallised": false, "density_g_cm3": 2.939, "optical_permittivity_zz": 3.234, "gap_ev": {"r2scan": 3.321, "hse06": 4.259, "dielectric_dependent_pbe0": 5.5, "dielectric_dependent_pbe0_with_vibrations": 5.353}, "cations": {"Al": {"anions_around": 4.0, "median_bond_angstrom": 1.77}, "Ca": {"anions_around": 5.184, "median_bond_angstrom": 2.329}}, "largest_force_left_ev_angstrom": 0.066, "structure_from_learned_potential": {"lattice_angstrom": [[12.007, 0.0, 0.0], [0.0, 12.007, 0.0], [0.0, 0.0, 12.007]], "sites_fractional": [["Ca", 0.3688, 0.4998, 0.3496], ["Al", 0.937, 0.2614, 0.4368], ["Ca", 0.4339, 0.4405, 0.9559], ["O", 0.7902, 0.7485, 0.9947], ["O", 0.1108, 0.9943, 0.3337], ["O", 0.2645, 0.3193, 0.3254], ["Ca", 0.5277, 0.1735, 0.9683], ["Ca", 0.4305, 0.2405, 0.2559], ["O", 0.4148, 0.6273, 0.9845], ["Ca", 0.2824, 0.4017, 0.7613], ["O", 0.8092, 0.1913, 0.4558], ["Ca", 0.1342, 0.1724, 0.2677], ["Ca", 0.8353, 0.2157, 0.8988], ["Ca", 0.2157, 0.4196, 0.1245], ["Ca", 0.979, 0.7838, 0.9951], ["O", 0.3834, 0.2374, 0.8456], ["O", 0.4801, 0.6045, 0.4611], ["O", 0.2331, 0.4455, 0.9392], ["O", 0.7015, 0.5839, 0.7418], ["Ca", 0.7965, 0.5698, 0.0555], ["O", 0.054, 0.1947, 0.4933], ["O", 0.0262, 0.1869, 0.8814], ["Ca", 0.2382, 0.2163, 0.5285], ["O", 0.2017, 0.5864, 0.7286], ["Ca", 0.8846, 0.7521, 0.5235], ["O", 0.2882, 0.0314, 0.4938], ["O", 0.3567, 0.8144, 0.0877], ["O", 0.9443, 0.4077, 0.4732], ["Ca", 0.6094, 0.9621, 0.7651], ["Ca", 0.0391, 0.2253, 0.6972], ["O", 0.4562, 0.4886, 0.7323], ["O", 0.3017, 0.5811, 0.1884], ["Ca", 0.8938, 0.5469, 0.346], ["Ca", 0.2594, 0.9184, 0.6558], ["Ca", 0.8177, 0.1339, 0.2389], ["O", 0.5745, 0.9337, 0.4198], ["O", 0.4017, 0.0451, 0.0131], ["Ca", 0.7299, 0.4327, 0.8502], ["Ca", 0.2787, 0.1827, 0.0024], ["Ca", 0.2067, 0.9143, 0.1374], ["Al", 0.3943, 0.6764, 0.125], ["Al", 0.8543, 0.9714, 0.7582], ["Ca", 0.0737, 0.7423, 0.7449], ["O", 0.9479, 0.8849, 0.8337], ["O", 0.4298, 0.3025, 0.0808], ["Ca", 0.5421, 0.6284, 0.8365], ["Ca", 0.1741, 0.7585, 0.4627], ["Al", 0.2566, 0.9851, 0.3612], ["O", 0.0835, 0.8556, 0.591], ["Ca", 0.0208, 0.4556, 0.8734], ["Ca", 0.2279, 0.6396, 0.9115], ["Ca", 0.447, 0.787, 0.4161], ["O", 0.7534, 0.6027, 0.463], ["O", 0.2113, 0.5618, 0.4559], ["O", 0.7635, 0.0366, 0.8569], ["Ca", 0.8314, 0.485, 0.6131], ["Ca", 0.9395, 0.3587, 0.1438], ["O", 0.1227, 0.0447, 0.0323], ["Ca", 0.6026, 0.5453, 0.5864], ["Ca", 0.0867, 0.5196, 0.6002], ["O", 0.4183, 0.0077, 0.7403], ["Ca", 0.7748, 0.9462, 0.0239], ["O", 0.6674, 0.3699, 0.5831], ["O", 0.6253, 0.1052, 0.6314], ["O", 0.8858, 0.3481, 0.7409], ["O", 0.8429, 0.9569, 0.1908], ["O", 0.1604, 0.356, 0.6369], ["Ca", 0.6009, 0.7526, 0.0387], ["O", 0.7692, 0.8782, 0.6784], ["Ca", 0.3852, 0.8884, 0.9073], ["O", 0.5298, 0.4091, 0.3089], ["Ca", 0.5367, 0.2956, 0.7032], ["Ca", 0.1019, 0.0023, 0.8474], ["O", 0.0337, 0.6354, 0.9116], ["Ca", 0.6693, 0.3127, 0.3984], ["Ca", 0.1171, 0.4122, 0.3827], ["O", 0.6469, 0.2698, 0.8605], ["O", 0.5572, 0.8115, 0.8653], ["Ca", 0.3431, 0.6058, 0.6033], ["O", 0.7658, 0.4854, 0.2213], ["Ca", 0.7715, 0.2176, 0.6452], ["Al", 0.0347, 0.1617, 0.0245], ["O", 0.6206, 0.9157, 0.1204], ["Ca", 0.6209, 0.3813, 0.143], ["O", 0.9413, 0.6318, 0.6621], ["Ca", 0.4509, 0.9567, 0.1712], ["O", 0.2119, 0.8427, 0.8398], ["O", 0.337, 0.7809, 0.5644], ["O", 0.1171, 0.2616, 0.0966], ["O", 0.8569, 0.9101, 0.4253], ["Ca", 0.6187, 0.5786, 0.3246], ["O", 0.056, 0.4856, 0.2227], ["O", 0.8715, 0.4196, 0.9775], ["Ca", 0.9753, 0.8717, 0.2818], ["O", 0.2055, 0.1071, 0.7237], ["O", 0.9633, 0.2545, 0.2943], ["O", 0.8963, 0.1742, 0.0714], ["O", 0.3958, 0.2113, 0.6201], ["Ca", 0.471, 0.0478, 0.5452], ["O", 0.6426, 0.2149, 0.2311], ["O", 0.9104, 0.0745, 0.6703], ["Al", 0.3481, 0.1381, 0.7409], ["O", 0.0034, 0.7003, 0.3785], ["O", 0.3152, 0.0742, 0.2562], ["Ca", 0.7316, 0.9975, 0.5217], ["O", 0.5188, 0.6918, 0.2088], ["Ca", 0.8086, 0.7247, 0.7917], ["O", 0.0766, 0.7903, 0.1446], ["Ca", 0.7016, 0.8847, 0.2856], ["O", 0.2885, 0.8465, 0.3254], ["Ca", 0.0105, 0.0083, 0.5112], ["Ca", 0.1342, 0.6516, 0.2436], ["O", 0.6253, 0.5151, 0.9876]]}, "structure_after_r2scan": {"lattice_angstrom": [[12.007, -0.198, -0.006], [-0.198, 11.803, 0.135], [-0.006, 0.135, 12.178]], "sites_fractional": [["Ca", 0.3703, 0.4956, 0.3571], ["Al", 0.9305, 0.2599, 0.4358], ["Ca", 0.433, 0.4438, 0.9741], ["O", 0.7869, 0.7458, 0.9897], ["O", 0.1068, 0.9954, 0.3328], ["O", 0.2625, 0.3235, 0.3258], ["Ca", 0.5229, 0.1721, 0.9542], ["Ca", 0.4229, 0.238, 0.2597], ["O", 0.4229, 0.6343, 0.9916], ["Ca", 0.2815, 0.408, 0.7675], ["O", 0.8057, 0.187, 0.469], ["Ca", 0.1231, 0.1776, 0.2792], ["Ca", 0.839, 0.2158, 0.8957], ["Ca", 0.2102, 0.4246, 0.1383], ["Ca", 0.9795, 0.7743, 0.9974], ["O", 0.3834, 0.2456, 0.8391], ["O", 0.4835, 0.607, 0.4582], ["O", 0.2392, 0.4412, 0.9501], ["O", 0.7003, 0.5804, 0.742], ["Ca", 0.7854, 0.5636, 0.0513], ["O", 0.0591, 0.2049, 0.4791], ["O", 0.036, 0.2167, 0.8877], ["Ca", 0.2422, 0.2167, 0.53], ["O", 0.206, 0.5907, 0.7336], ["Ca", 0.8881, 0.7525, 0.527], ["O", 0.2834, 0.0318, 0.4867], ["O", 0.3585, 0.8206, 0.0917], ["O", 0.9416, 0.4072, 0.4733], ["Ca", 0.6149, 0.9609, 0.7585], ["Ca", 0.0419, 0.2323, 0.6972], ["O", 0.4537, 0.4949, 0.7243], ["O", 0.3123, 0.5845, 0.1967], ["Ca", 0.8966, 0.5484, 0.3464], ["Ca", 0.2609, 0.918, 0.659], ["Ca", 0.8075, 0.1212, 0.2399], ["O", 0.571, 0.9314, 0.4026], ["O", 0.3862, 0.051, 0.003], ["Ca", 0.7301, 0.427, 0.8483], ["Ca", 0.2734, 0.1955, 0.9988], ["Ca", 0.2049, 0.9216, 0.131], ["Al", 0.403, 0.6841, 0.1287], ["Al", 0.8617, 0.9675, 0.7545], ["Ca", 0.0731, 0.7398, 0.7526], ["O", 0.9497, 0.8792, 0.8354], ["O", 0.4377, 0.2929, 0.0833], ["Ca", 0.543, 0.6225, 0.8346], ["Ca", 0.1729, 0.7613, 0.4718], ["Al", 0.2514, 0.9829, 0.356], ["O", 0.0888, 0.8543, 0.6009], ["Ca", 0.0187, 0.4393, 0.8832], ["Ca", 0.2296, 0.6386, 0.9156], ["Ca", 0.4406, 0.7862, 0.4064], ["O", 0.7563, 0.6045, 0.4619], ["O", 0.2165, 0.5679, 0.4621], ["O", 0.7718, 0.0354, 0.8465], ["Ca", 0.8321, 0.4801, 0.6114], ["Ca", 0.9376, 0.3628, 0.1516], ["O", 0.1189, 0.048, 0.0222], ["Ca", 0.6082, 0.5538, 0.582], ["Ca", 0.0891, 0.5244, 0.6068], ["O", 0.4195, 0.011, 0.7449], ["Ca", 0.7913, 0.9592, 0.0223], ["O", 0.6667, 0.3711, 0.5851], ["O", 0.6269, 0.088, 0.6156], ["O", 0.8886, 0.3485, 0.7429], ["O", 0.8264, 0.9381, 0.1988], ["O", 0.1688, 0.3613, 0.6317], ["Ca", 0.6004, 0.7676, 0.0221], ["O", 0.7759, 0.8747, 0.6746], ["Ca", 0.3845, 0.8904, 0.9049], ["O", 0.5295, 0.4044, 0.3139], ["Ca", 0.5299, 0.3124, 0.7017], ["Ca", 0.1026, 0.0044, 0.8433], ["O", 0.0378, 0.6259, 0.9177], ["Ca", 0.6566, 0.2924, 0.4143], ["Ca", 0.1195, 0.4134, 0.3989], ["O", 0.6519, 0.2564, 0.8382], ["O", 0.551, 0.8083, 0.8518], ["Ca", 0.3473, 0.6121, 0.6037], ["O", 0.7668, 0.4884, 0.2195], ["Ca", 0.7635, 0.2085, 0.6556], ["Al", 0.0328, 0.1648, 0.0252], ["O", 0.6168, 0.9403, 0.0894], ["Ca", 0.6217, 0.3682, 0.1543], ["O", 0.9419, 0.63, 0.666], ["Ca", 0.4508, 0.9757, 0.1567], ["O", 0.2112, 0.8445, 0.8428], ["O", 0.3479, 0.7925, 0.5637], ["O", 0.1079, 0.2637, 0.107], ["O", 0.8779, 0.917, 0.4378], ["Ca", 0.6228, 0.5758, 0.3241], ["O", 0.0596, 0.4876, 0.2345], ["O", 0.8644, 0.4087, 0.9828], ["Ca", 0.9698, 0.8693, 0.286], ["O", 0.2074, 0.111, 0.7178], ["O", 0.9438, 0.2475, 0.2935], ["O", 0.8908, 0.1505, 0.0648], ["O", 0.4033, 0.2086, 0.6147], ["Ca", 0.4673, 0.0364, 0.5428], ["O", 0.637, 0.2032, 0.2469], ["O", 0.9299, 0.0758, 0.6781], ["Al", 0.3512, 0.1414, 0.7383], ["O", 0.0084, 0.7007, 0.3857], ["O", 0.312, 0.0716, 0.2496], ["Ca", 0.7311, 0.9894, 0.5048], ["O", 0.5339, 0.7091, 0.2055], ["Ca", 0.8109, 0.7225, 0.7902], ["O", 0.0726, 0.7915, 0.1472], ["Ca", 0.6682, 0.8685, 0.2576], ["O", 0.2747, 0.8397, 0.3264], ["Ca", 0.0204, 0.0104, 0.516], ["Ca", 0.1453, 0.6631, 0.2539], ["O", 0.6206, 0.4968, 0.9837]]}, "run_times": ["r²SCAN and HSE06 on the channel's crystal in our DFT code (4 atoms): 11 s on 16 vCPUs (Intel Xeon).", "melt and quench of the insulator on the channel with PET-MAD, 10 runs (296 atoms): 811 to 6,843 s each on 16 vCPUs (AMD EPYC, Intel Xeon).", "r²SCAN relaxation of the stack in our DFT code, 10 runs (386 atoms): 426 to 1,309 s each on 16 vCPUs (AMD EPYC, Intel Xeon).", "melt, quench and vibrations of the glass with PET-MAD, on its energy's gradient, 6 runs (113 atoms): 3,764 to 3,976 s each on 4 vCPUs (AMD EPYC).", "r²SCAN relaxation of the glass in our DFT code, 6 runs (113 atoms): 104 to 402 s each on 16 vCPUs (AMD EPYC).", "levels of the glass in our DFT code, once with HSE06 and twice with dielectric-dependent PBE0, 6 runs (113 atoms): 264 to 480 s each on 16 vCPUs (AMD EPYC, Intel Xeon)."]}